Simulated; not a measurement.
{"formula": "HgS", "space_group": "P3_221", "property": "point defect", "of": {"defect": "interstitial S"}, "method": {"name": "HSE06 supercell at one k-point, with the atoms relaxed from where r²SCAN+rVV10 left them after a search in PBEsol, and corrected for its size, with r²SCAN+rVV10's changes of energy in a larger supercell of 144 atoms", "program": "VASP 6.6.1, with our DFT code for the band gap and the permittivities, and pydefect 0.10.1 for the correction", "known_error": "This sort of defect wasn't checked systematically, but donors' levels deeper than 0.1 eV were 0.3 eV from measured ones on average, and anion vacancies' 0.5 eV; those tests had no larger supercell and no relaxation in the hybrid."}, "notes": ["Charges from +2 to −2 were calculated, in a supercell of 54 atoms whose images lie 12.0 Å apart. There, at one mean-value k-point, away from Γ, VASP relaxed 17 defect structures with PBEsol, and then, with r²SCAN+rVV10, the best at each charge that the defect held. A relaxation stops, often at its first step in the second functional, once it is predicted to gain under 4 meV more in the first or 8 meV in the second, and that gain is counted. One that runs out of steps may have up to 50 meV left. The size correction (after Kumagai and Oba) uses a static permittivity of 15 to 21 by axis.", "Each charge's spin was chosen in PBEsol, at a k-point that splits degenerate levels, so a higher one may be the true one. Only the nearest neighbours are listed, so longer bonds may be left out.", "The remaining notes are on the crystal's structure and ground state.", "The gap in r²SCAN+rVV10 is typically 20 to 30% too narrow, by our tests."], "values": {"host_band_gap_eV": 2.3, "stable_charges": [2, 0], "transition_levels": [{"charges": "+2/0", "above_valence_band_eV": 0.76, "below_conduction_band_eV": 1.54}]}, "structure": {"cell": {"a": 4.161, "c": 9.534}, "sites": [["Hg", "3a", 0.2768, 0, "2/3"], ["S", "3b", 0.5076, 0, "1/6"]], "relaxed_in": "r²SCAN+rVV10", "starting_structure": "a measured one from the Crystallography Open Database"}, "ground_state": {"method": "r²SCAN+rVV10", "program": "our DFT code", "energy_above_hull_meV_per_atom": 0, "magnetic_order": "none"}, "notes_on_the_results": {"notes": ["VASP then relaxed the perfect cell and four of the defect's structures in HSE06, on the same lattice but without dispersion forces. The perfect cell's atoms moved by up to 0.03 Å, which gained 0.07 eV, and the defect's structures were given the same moves beforehand. The valence-band top is the perfect cell's highest level, moved by r²SCAN's step from its k-point to the true top. The gap of 2.30 eV is HSE06's by our DFT code on r²SCAN's structure, plus the 0.09 eV by which relaxing widened it at the cell's k-point. These values leave out spin–orbit coupling, which narrows the ground state's gap by 0.02 eV.", "With r²SCAN+rVV10, VASP also relaxed the states that are stable or nearly so in a larger supercell, of 144 atoms whose images lie 15.7 Å apart, and corrected them likewise. That changed their energies by +0.15 eV at +2, +0.06 eV at +1 and −0.09 eV at 0. HSE06 wasn't run in that cell, and its energies at those charges are given the same changes. A still larger cell might move a level by up to as much again, either way.", "As the Fermi level rises through the gap, the defect's charge goes from +2 to 0. (+2/0) lies 0.76 eV above the valence-band top and 1.54 eV below the conduction-band bottom. It takes more than one electron at once (negative U), and there the charge +1 lies 0.23 eV higher. No negative state was found to be stable in the gap (though the crossing (0/−2) lies only 0.23 eV inside the conduction band).", "Counting from the valence-band top, the study from r²SCAN+rVV10's energies, in HSE06's gap of 2.21 eV on r²SCAN's structure, has (+2/0) at 0.68 eV.", "At a charge of 0, it has 1 S at 2.02 Å and 1 Hg at 2.33 Å. At a charge of +2, it has 2 S at 2.03 to 2.08 Å, and one Hg atom has moved 1.1 Å away from it.", "At a charge of −2 it can rearrange, but the best such structure that was found misses being stable by 0.46 eV where it comes nearest: it has 4 Hg at 2.43 to 2.76 Å and 1 S at 2.93 Å, and one S atom has moved 1.1 Å away from it.", "The defect's own relaxation in HSE06 gained 0.03 eV at +2, 0.03 eV at +1, 0.02 eV at 0 and 0.04 eV at −2.", "The following capture's numbers are only for information, and aren't settled, since one of its two states isn't counted as stable. At a charge of +2 the defect can capture an electron from the conduction-band bottom, which frees 1.32 eV. The atoms then rearrange, by 23.2 amu^½ Å in mass-weighted distance, and give 1.05 eV to phonons, so the emission peaks at 0.27 eV. Of that relaxation, 0.15 eV is the correction for the cell's size, mostly for the ions' polarisation beyond it. The motion and its forces are only those within the cell. An atom moves by 1.5 Å or more, so that distance is too long if a like site lies nearer. By the forces that set off that motion, the phonons' mean energy is 5 meV, and so the Huang–Rhys factor is 197. That makes the band 0.18 eV wide at half its height in the cold, and 0.55 eV at 300 K. The two states' parabolas cross 0.02 eV up, which is the classical barrier to capture without light. Any error in HSE06's gap passes into these energies. This capture is at the level (+2/+1), 0.98 eV above the valence-band top and 1.32 eV below the conduction-band bottom. That isn't among the levels above, since the state at a charge of +1 misses being stable by 0.23 eV where it comes nearest. In that state, with one unpaired electron and 73% of the atoms' spin on two S, it has 1 S at 1.96 Å, and one Hg atom has moved 1.0 Å away from it."]}, "run_times": {"this_property": ["Our DFT code, r²SCAN single point, 2 runs (6 atoms): 6 s (72 k-points) and 11 s (300 k-points) on 4 vCPUs (AMD EPYC).", "Our DFT code, r²SCAN single point with band energies, 4 runs (6 atoms): from 6 s (72 k-points, bands at 12 k-points) to 11 s (72 k-points, bands at 69 k-points) on 4 vCPUs (AMD EPYC), summing to 30 s.", "Our DFT code, HSE06 single point with band energies (6 atoms, 72 k-points, bands at 2 k-points): 20 s on 16 vCPUs (AMD EPYC).", "Our DFT code, r²SCAN DFPT Γ-point phonons, permittivity and Born charges with their ground state (6 atoms, 144 k-points, further k-points of its own for the field's response): 19 s on 16 vCPUs (AMD EPYC).", "pydefect, finite-size charge corrections, 22 runs: 2 to 4 s each on 4 vCPUs, summing to 54 s.", "Its runs, timed or not, include those on the perfect crystal, and the semilocal search for the defect's structures."]}}